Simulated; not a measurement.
{"formula": "SrAcScO4", "space_group": "I4mm", "property": "electric field gradients and quadrupole couplings", "method": {"name": "r²SCAN", "program": "dft", "known_error": "In our tests on 74 crystals, 83 quadrupole couplings of various elements lay typically 10% from the measured ones, and within 25% four times in five, though small ones can be far off."}, "notes": ["The gradients are for atoms at rest. Vzz is the tensor's principal value of largest size. A coupling is the size of eQVzz/h, for the isotope's tabulated quadrupole moment Q (Stone, IAEA, INDC(NDS)-0833, 2021). A site's number counts its element's sites in the structure's order.", "We haven't compared a gradient at Ac with measurement, so the known error doesn't cover it.", "The values leave out spin–orbit coupling.", "The remaining notes are on the crystal's structure and ground state.", "The gap in r²SCAN is typically 20 to 30% too narrow, by our tests."], "structure": {"cell": {"a": 4.051, "c": 12.913}, "sites": [["Sr", "2a", 0, 0, 0], ["Sc", "2a", 0, 0, 0.3649], ["Ac", "2a", 0, 0, 0.7153], ["O", "2a", 0, 0, 0.1873], ["O", "2a", 0, 0, 0.5267], ["O", "4b", 0, 0.5, 0.3518]], "relaxed_in": "r²SCAN", "starting_structure": "a calculated one from the Alexandria database"}, "values": {"sites": {"Sr": {"Vzz_1e21_V_per_m2": -7.08, "asymmetry": 0.0, "isotope": "87Sr", "quadrupole_coupling_size_MHz": 52.2, "highest_NQR_line_MHz": 8.7}, "Sc": {"Vzz_1e21_V_per_m2": 4.42, "asymmetry": 0.0, "Vzz_axis": "along c (towards a neighbouring O)", "isotope": "45Sc", "quadrupole_coupling_size_MHz": 23.5, "highest_NQR_line_MHz": 5.04}, "Ac": {"Vzz_1e21_V_per_m2": -30.0, "asymmetry": 0.0}, "O1": {"Vzz_1e21_V_per_m2": -2.38, "asymmetry": 0.0, "isotope": "17O", "quadrupole_coupling_size_MHz": 1.47, "highest_NQR_line_MHz": 0.442}, "O2": {"Vzz_1e21_V_per_m2": -3.14, "asymmetry": 0.0, "isotope": "17O", "quadrupole_coupling_size_MHz": 1.94, "highest_NQR_line_MHz": 0.583}, "O3": {"Vzz_1e21_V_per_m2": -2.48, "asymmetry": 0.16, "isotope": "17O", "quadrupole_coupling_size_MHz": 1.53, "highest_NQR_line_MHz": 0.458}}}, "ground_state": {"method": "r²SCAN", "program": "dft", "energy_above_hull_meV_per_atom": 32, "magnetic_order": "none"}, "run_times": {"this_property": ["r²SCAN single point with electric field gradients (7 atoms, 400 k-points): 20 s on 4 vCPUs (Intel Xeon)."]}}